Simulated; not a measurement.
{"formula": "Zn2SiO4", "space_group": "Pnma", "property": "point defect", "of": {"defect": "P on Si's site"}, "method": {"name": "HSE06 supercell at one k-point, with the atoms held where r²SCAN left them after a search in PBEsol, and corrected for its size", "program": "VASP 6.6.1, with our DFT code for the band gap and the permittivities, and pydefect 0.10.1 for the correction", "known_error": "Twenty donors' levels were 0.13 eV from measured ones on average, but the eight deeper than 0.1 eV were 0.3 off and the worst 1.2."}, "notes": ["Charges from +1 to −1 were calculated, in a supercell of 112 atoms whose images lie 12.1 Å apart. There, at one mean-value k-point, away from Γ, VASP relaxed twelve defect structures with PBEsol, and then, with r²SCAN, the best at each charge that the defect held. A relaxation stops, often at its first step in the second functional, once it is predicted to gain under 4 meV more in the first or 8 meV in the second, and that gain is counted. One that runs out of steps may have up to 50 meV left. The size correction (after Kumagai and Oba) uses a static permittivity of 6.2 to 6.8 by axis.", "Only the nearest neighbours are listed, so longer bonds may be left out.", "The remaining notes are on the crystal's structure and ground state.", "The measured crystal that matches it was made under high pressure, and may be only metastable at normal pressure.", "A real form can lie above another if it is made at high pressure or temperature. DFT can also misrank two forms, as r²SCAN puts rutile above anatase, and hcp Co above bcc.", "The gap in r²SCAN is typically 20 to 30% too narrow, by our tests."], "caution": "Some of these results are doubtful; see the notes after them.", "values": {"host_band_gap_eV": 4.71, "stable_charges": [1, 0], "transition_levels": [{"charges": "+1/0", "above_valence_band_eV": 4.58, "below_conduction_band_eV": 0.12, "kind": "shallow donor"}]}, "structure": {"cell": {"a": 10.279, "b": 6.657, "c": 5.064}, "sites": [["Zn", "8d", 0.156, 0.0004, 0.1755], ["Si", "4c", 0.4079, 0.25, 0.1767], ["O", "4c", 0.0606, 0.25, 0.2383], ["O", "4c", 0.3878, 0.25, 0.8567], ["O", "8d", 0.1629, 0.5497, 0.795]], "relaxed_in": "r²SCAN", "starting_structure": "a measured one from the Crystallography Open Database"}, "ground_state": {"method": "r²SCAN", "program": "our DFT code", "energy_above_hull_meV_per_atom": 14, "magnetic_order": "none"}, "notes_on_the_results": {"notes": ["VASP then ran HSE06 on two of the defect's structures and on the perfect cell, with the atoms held. Those are the states that were stable in r²SCAN or might become so, and the hybrid hasn't tested any other charge. The valence-band top is the perfect cell's highest level, moved by r²SCAN's step from its k-point to the true top, and the gap of 4.7 eV is HSE06's by our DFT code.", "As the Fermi level rises through the gap, the defect's charge goes from +1 to 0. (+1/0) is shallow: no deeper state of its electron was found, and a hydrogen-like model with a calculated band mass of 0.38 free-electron masses binds it by roughly 0.12 eV. No negative state was found to be stable in the gap.", "Counting from the valence-band top, the study from r²SCAN's energies, in the same gap, has (+1/0) shallow, about 0.12 eV from the conduction-band bottom by a hydrogen-like model.", "At a charge of +1, it has 4 O at 1.55 Å, where Si had 4 O at 1.63 Å.", "In HSE06 some of the charge is in a band at a charge of 0, so that state is left out.", "These further numbers aren't settled. A state at a charge of 0 isn't counted, since some of the charge is in a band. If it is counted, then by HSE06's own states, at +1 and 0, (+1/0) lies 0.03 eV inside the conduction band. The energy of so spread an electron depends on the cell. At its one k-point, the perfect crystal's lowest empty level lies 0.43 eV above the conduction-band bottom, and the electron gains up to 0.09 eV by exchange with itself.", "A shallow level's depth isn't the hybrid's own, since the model takes its mass and permittivity from the study in r²SCAN. HSE06 often makes so wide a gap too narrow, by a few tenths of an eV or, in the widest, by over 2 eV, so levels may lie further from one edge or both than is given, and one just inside the true gap may be missed.", "The remaining notes are on the crystal's structure and ground state.", "The crystal lies 14 meV per atom above another structure of this formula, a measured one (COD 9007627) in space group R-3."]}, "run_times": {"this_property": ["Our DFT code, r²SCAN single point (28 atoms, 36 k-points): 15 s on 4 vCPUs (AMD EPYC).", "Our DFT code, HSE06 single point (28 atoms, 18 k-points): 49 s on 16 vCPUs (AMD EPYC).", "Our DFT code, r²SCAN single point with band energies (28 atoms, 64 k-points, bands at 4 k-points): 20 s on 4 vCPUs (AMD EPYC).", "Our DFT code, r²SCAN DFPT Γ-point phonons, permittivity and Born charges with their ground state (28 atoms, 36 k-points, further k-points of its own for the field's response): 82 s on 16 vCPUs (AMD EPYC).", "pydefect, finite-size charge corrections, 12 runs: 2 to 3 s each on 4 vCPUs (AMD EPYC), summing to 30 s.", "Its runs, timed or not, include those on the perfect crystal, and the semilocal search for the defect's structures."]}}